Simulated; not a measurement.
{"formula": "ScHfTi", "space_group": "Cmcm", "property": "orbital make-up of the electronic states", "method": {"name": "r²SCAN, with Löwdin's projections of the states", "program": "our DFT code", "known_error": "In our tests on 61 crystals, our DFT code and VASP agreed within 0.05 eV on a centre and 1 point on a share nine times in ten, but another choice of orbitals often changes a share by 10 to 60% of itself, and typically moves a centre by 0.1 eV, or by 0.3 for an early metal's d and 0.7 for a metal's p."}, "notes": ["Our DFT code projects the states on free atoms' orbitals, made orthogonal by Löwdin's method, and our own script averages over energy, so counts and shares are approximate.", "A shell's centre is the mean energy of the middle 80% of its filled states, over all its element's atoms, and its marks are the means around their 10% and 90% points. Its count includes its share of the bonds, so a formally empty shell has one too.", "Energies are from the Fermi level, and states are counted down to −17 eV. A shell may have gaps between its marks, so its centre is a mean and needn't be a level. Weight in a distant band can pull a mark far out, and the centre too.", "Densities of states are of both spins, and are converged to about 5%, except beside narrow peaks and in dips. Those at the Fermi level are averaged over about 0.1 eV, so beside a steep edge they take in its tail.", "The rest of the states lies in shells that aren't named, such as most elements' outer s, or in no orbital, as between the atoms. Most metals' empty p shells aren't projected on, so their neighbours' counts and shares take in part of that weight.", "The d shell of Sc is wide enough to take in part of the neighbours' states, so its weight in the filled states and at the Fermi level can be too high.", "These states are calculated without spin–orbit coupling, which would split Hf 5d."], "structure": {"cell": {"a": 3.143, "b": 16.514, "c": 4.897}, "sites": [["Sc", "4c", 0, 0.2164, 0.25], ["Hf", "4c", 0, 0.8983, 0.25], ["Ti", "4c", 0, 0.5515, 0.25]], "relaxed_in": "r²SCAN", "starting_structure": "a calculated one from the Alexandria database"}, "values": {"filled_shells": {"Sc 3d": {"electrons_per_atom": 1.9, "centre_eV": -0.98, "lower_mark_eV": -2.4, "upper_mark_eV": -0.2}, "Hf 5d": {"electrons_per_atom": 3.2, "centre_eV": -1.38, "lower_mark_eV": -2.7, "upper_mark_eV": -0.3}, "Ti 3d": {"electrons_per_atom": 2.8, "centre_eV": -1.2, "lower_mark_eV": -2.5, "upper_mark_eV": -0.3}}, "states_at_the_fermi_level_per_eV_per_atom": 0.88, "mean_states_per_eV_per_atom_in_ranges_from_the_fermi_level": {"−1.5 to 0 eV": 1.24, "−0.3 to 0 eV": 1.15, "0 to 0.3 eV": 0.74, "0 to 1.5 eV": 1.46}, "shares_at_the_fermi_level_percent": {"Sc 3d": 34, "Ti 3d": 29, "Hf 5d": 26, "the rest": 12}, "states_at_the_fermi_level_per_eV_per_atom_of_its_element": {"Sc 3d": 0.88, "Hf 5d": 0.68, "Ti 3d": 0.76}}, "ground_state": {"method": "r²SCAN", "program": "our DFT code", "energy_above_hull_meV_per_atom": 52, "magnetic_order": "none"}, "notes_on_the_results": {"notes": ["Within 1.5 eV of the Fermi level the density of states, per eV and atom and averaged over about 0.1 eV, is highest (2.00) at +1.25 eV. Within 1.5 eV of the Fermi level it is lowest (0.72) at +0.15 eV."]}, "run_times": {"this_property": ["Our DFT code, r²SCAN single point with density of states (6 atoms, 1,008 k-points, 6,174-point k-mesh for the density of states): 40 s on 16 vCPUs (AMD EPYC)."]}}